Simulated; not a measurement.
{"formula": "W3Si", "space_group": "Pm-3n", "property": "orbital make-up of the electronic states", "method": {"name": "r²SCAN, with Löwdin's projections of the states", "program": "our DFT code", "known_error": "In our tests on 61 crystals, our DFT code and VASP agreed within 0.05 eV on a centre and 1 point on a share nine times in ten, but another choice of orbitals often changes a share by 10 to 60% of itself, and typically moves a centre by 0.1 eV, or by 0.3 for an early metal's d and 0.7 for a metal's p."}, "notes": ["Our DFT code projects the states on free atoms' orbitals, made orthogonal by Löwdin's method, and our own script averages over energy, so counts and shares are approximate.", "A shell's centre is the mean energy of the middle 80% of its filled states, over all its element's atoms, and its marks are the means around their 10% and 90% points. Its count includes its share of the bonds, so a formally empty shell has one too.", "Energies are from the Fermi level, and states are counted down to −17 eV. A shell may have gaps between its marks, so its centre is a mean and needn't be a level. Weight in a distant band can pull a mark far out, and the centre too.", "Densities of states are of both spins, and are converged to about 5%, except beside narrow peaks and in dips. Those at the Fermi level are averaged over about 0.1 eV, so beside a steep edge they take in its tail.", "The rest of the states lies in shells that aren't named, such as most elements' outer s, or in no orbital, as between the atoms. Most metals' empty p shells aren't projected on, so their neighbours' counts and shares take in part of that weight.", "These states are calculated without spin–orbit coupling, which would split W 5d."], "caution": "The crystal's structure or ground state is in some doubt; see the notes after the results.", "values": {"filled_shells": {"W 5d": {"electrons_per_atom": 5.1, "centre_eV": -3.55, "lower_mark_eV": -6.5, "upper_mark_eV": -1.2}, "Si 3p": {"electrons_per_atom": 2.9, "centre_eV": -5.12, "lower_mark_eV": -7.5, "upper_mark_eV": -2.1}}, "states_at_the_fermi_level_per_eV_per_atom": 0.38, "mean_states_per_eV_per_atom_in_ranges_from_the_fermi_level": {"−1.5 to 0 eV": 0.33, "−0.3 to 0 eV": 0.41, "0 to 0.3 eV": 0.4, "0 to 1.5 eV": 0.52}, "shares_at_the_fermi_level_percent": {"W 5d": 85, "Si 3p": 6, "the rest": 9}, "states_at_the_fermi_level_per_eV_per_atom_of_its_element": {"W 5d": 0.44, "Si 3p": 0.091}}, "structure": {"cell": {"a": 4.914}, "sites": [["W", "6c", 0.25, 0, 0.5], ["Si", "2a", 0, 0, 0]], "relaxed_in": "r²SCAN", "starting_structure": "a calculated one from the Alexandria database"}, "ground_state": {"method": "r²SCAN", "program": "our DFT code", "energy_above_hull_meV_per_atom": 64, "magnetic_order": "none"}, "notes_on_the_results": {"notes": ["Within 1.5 eV of the Fermi level the density of states, per eV and atom and averaged over about 0.1 eV, is highest (0.83) at +1.45 eV. Within 1.5 eV of the Fermi level it is lowest (0.19) at −1.30 eV.", "The remaining notes are on the crystal's structure and ground state.", "Learned potentials relaxed some other structures of this formula and put them higher, and DFT didn't calculate them, so one may still be lower."]}, "run_times": {"this_property": ["Our DFT code, r²SCAN single point with density of states (8 atoms, 7×7×7 k-mesh, 14×14×14 k-mesh for the density of states): 24 s on 4 vCPUs (AMD EPYC)."]}}